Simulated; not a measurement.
{"material": "amorphous Ba₀.₉Mg₀.₁O₁ on GaN", "family": "amorphous insulators on GaN and silicon carbide", "design": {"channel": "GaN", "host": "Ba", "guest": "Mg", "share": 0.1, "nitrogen": 0}, "what": "band alignment of amorphous Ba₀.₉Mg₀.₁O₁ on GaN(0001)", "method": "The line-up is the mean of 10 stacks in r²SCAN, and the insulator's edges are the median of 6 vibrating cells in dielectric-dependent PBE0. All were quenched with the learned potential PET-MAD. The channel's edges are HSE06's, with spin–orbit coupling. The code is our DFT code, but for the channel's lattice and spin–orbit shift and the permittivity, which are VASP's. The interfaces are abrupt, with no interlayer. A stack has a gap if r²SCAN gives it over 0.3 eV at its one k-point. The others are averaged in, and the barriers are unsound if they are the majority. VASP is version 6.6.1, in our patched build r9 for the channel, and our patched build r10 for the permittivity. Stacks and cells of the glass are tested by their structures, with limits of our own, and those that fail are left out of the means. A stack fails if no chain of bonds leads through its insulator, if it holds a molecule of N₂, or if it partly crystallised. A cell of the glass fails for either of the last two reasons, and also counts as partly crystallised if neighbouring cations' bond-order vectors q₆ overlap by over 0.5 on average. One with a bond between two anions is also run in r²SCAN on 2×2×2 k-points, and fails unless it has a gap of at least 0.5 eV there. Any that fail several tests are counted under only one. The method's own check against measurements was made without these tests. In 1 of the 6 cells of the glass that count, the relaxation stopped with a force of over 0.1 eV/Å left. The largest is 0.35 eV/Å. PET-MAD gives forces in two ways, as the gradient of its energy and by a quicker direct prediction, which needn't agree with it. The glass alone was quenched with the gradient. The stacks, and the glasses in the method's own check against measurements, were quenched with the direct forces. On average, the middles of the stacks' films are 80% as dense as the glass. The optical permittivity is from r²SCAN in VASP.", "check_against_measurements": {"summary": "Barriers for holes were compared with 18 photoemission values from three groups, mostly of simple oxides on GaN. A change of insulator within one group's values was 0.63 eV off, against 1.03 eV for predicting no change, but among the metal oxides alone it was hardly better than predicting no change. Barriers for electrons failed the same check (1.6 eV off, no better than no change), and oxynitrides, the interface's own dipole and the other properties are unchecked.", "properties": {"barrier for holes": {"bar": "missed, with an error in a change of 0.63 eV, where 0.5 was allowed and predicting no change gives 1.03", "least_change_taken_as_resolved": "0.65 eV"}}, "failed": {"barrier for electrons": "an error in a change of 1.63 eV, against a bar of 0.50 and 1.60 for predicting no change"}}, "known_limit": "Against 12 measured cases on GaN and SiC, ten of this method's conduction edges were within about 0.8 eV, as often high as low. MgO's was about 3 eV too low, and that of an oxide of Al and Ti 1.5 eV too high. So a change in the barrier for electrons between insulators was no better than predicting none.", "caveats": ["By our own rule, a cell is partly crystallised if its cations' strongest Bragg peak is over half a perfect crystal's. Glassy ones have 0.15 to 0.4 of it, and some lie between.", "The hybrid's gaps of these glasses can miss those of real films by about 2 eV either way. Silica's is 9.9 eV against a measured 8.9 (Afanas'ev and Stesmans, 2000), and MgO's barriers on GaN are 2.3 eV for holes and 0.1 for electrons, against a measured 1.2 and 2.8 (Supardan and colleagues, 2019)."], "percent_of_stacks_with_a_gap": 100.0, "channel_gap_ev": 3.154, "values": {"electron_barrier_ev": 1.264, "hole_barrier_ev": -0.358, "insulator_gap_ev": 4.06, "density_g_cm3": 5.162, "optical_permittivity": 3.687}, "standard_errors_of_sampling": {"electron_barrier_ev": 0.094, "hole_barrier_ev": 0.054, "insulator_gap_ev": 0.076, "density_g_cm3": 0.056, "optical_permittivity": 0.039}, "tests_of_the_structures": {"stacks": {"calculated": 10, "passed": 10}, "cells_of_the_glass": {"calculated": 6, "passed": 6}}, "definitions": "The barrier for holes is the channel's valence edge less the insulator's, and that for electrons is the insulator's conduction edge less the channel's. By our own rule, the glass's valence edge passes over one filled level for every 20 anions, which in oxides usually puts it 0.2 to 0.7 eV under the highest, and with nitrogen can put it further. Its conduction edge passes over up to as many empty levels that are spread over fewer than ten atoms.", "run_times": ["r²SCAN and HSE06 on the channel's crystal in our DFT code (4 atoms): 11 s on 16 vCPUs (Intel Xeon).", "melt and quench of the insulator on the channel with PET-MAD, 10 runs (275 atoms): 968 to 1,641 s each on 16 vCPUs (AMD EPYC).", "r²SCAN relaxation of the stack in our DFT code, 10 runs (365 atoms): 749 to 1,557 s each on 16 vCPUs (AMD EPYC, Intel Xeon).", "melt, quench and vibrations of the glass with PET-MAD, on its energy's gradient, 6 runs (92 atoms): 2,303 to 2,375 s each on 4 vCPUs (AMD EPYC).", "r²SCAN relaxation of the glass in our DFT code, 6 runs (92 atoms): 231 to 545 s each on 16 vCPUs (AMD EPYC, Intel Xeon).", "levels of the glass in our DFT code, once with HSE06 and twice with dielectric-dependent PBE0, 6 runs (92 atoms): 304 to 509 s each on 16 vCPUs (AMD EPYC, Intel Xeon)."]}